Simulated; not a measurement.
{"material": "HfO2 with Li on 6.25% of the cation sites and compensating vacancies on 4.69% of the O sites, stress-free", "series": ["Fluorite oxides with 2 Li on cation sites and 3 anion vacancies, in a cell of 32 formula units, stress-free: the host changes", "HfO2 with 2 X on cation sites and 3 anion vacancies, in a cell of 32 formula units, stress-free: the element X changes"], "method": "Plane-wave PAW DFT in our DFT code, with static nuclei, in a neutral periodic cell of 32 formula units, Hf30Li2O61. Structures were searched with the learned potential PET-MAD, which also proposed the steps, and relaxed on r²SCAN+rVV10's forces at the k-point (¼, ¼, ¼). Values in r²SCAN, PBEsol and LDA are each relaxed again in that functional, on its own lattice, and HSE06's are single points on the r²SCAN+rVV10 structures. Energies, gaps and charges are taken on four k-points that include Γ, after a search for lower electronic states, which also tries spin in the main method, and in the others if the gap is narrow. A gap is between the last filled and the first empty level there, a defect's included. The smooth cutoff is centred at 570 eV, or 510 eV in HSE06. The cell's edges are free and its angles held. The polar phase's long axis is a, its polar and spacer layers alternate along b, and its polar axis is c. Space groups are those of the pure oxides. The starting state was tested for a plateau by relaxing its atoms further, towards 0.001 eV/Å, and then its cell if they moved, and any fall of over 0.5 meV per formula unit was kept. The reversed states and any minimum on a route weren't tested so. The cations are in one fixed quasi-random arrangement. Coordinations are Hoppe's effective ones, with their weighted bond lengths. The dopants' and vacancies' sites aren't searched again in the reversed state, so it can differ in energy. Uniform reversal is a climbing elastic band on which the rows of anions along c are held in step, as is the ions' net shift along a and b. The atoms are otherwise free. A barrier is its top over the starting state. That top wasn't tested for a second unstable direction, so a lower way may lie beside it. The polarisation is half the charge that a reversal moves along c, by Berry phases. Those phases, and the images' and the reversed state's energies, are at (¼, ¼, ¼). The steepest slope is the field along c at which the band's own path would run downhill throughout. Nothing is relaxed in a field, so it only estimates the intrinsic coercive field. Real films switch by nuclei and moving walls, at lower fields. The free path holds no atoms, and its barrier depends on the cell's size. It was searched with PET-MAD, on which its way between the saddles rests. The other methods have only the saddle that is highest in the main one.", "known_errors": ["The checks against measurements give mean differences, for r²SCAN+rVV10 unless another method is named. Our marks were set beforehand. A value's is in brackets, and changes between compositions or stresses have to be within 50% of their size, with 80% going the right way.", "The polarisation by the tetragonal route, against spontaneous ones inferred from Y-doped HfO2 films: 12% off on 3 values (mark 20%). This met our marks.", "That polarisation, against √3 times the remanent one of (111) HfO2 films with Ce, Y or Zr: 2.1 times as large on 5 values (mark 20%); the changes are 46% off; 2 of 2 go the right way. This missed our marks. A remanent value counts only the part of a film that is polar and switches.", "The steepest slope of a uniform reversal's energy against its polarisation, on the route where it's least, against the coercive fields along c of (111) HfO2 films with Ce, Y or Zr: 7.7 times as large on 5 values (mark 50%). This missed our marks. Films switch by nuclei and moving walls.", "Barriers have no measured values. Other dopants weren't checked, nor the effects of vacancies or strain.", "VASP's r²SCAN+rVV10 differs by 4% on 22 barriers (of 74 meV per formula unit on average).", "In undoped crystals, on 24 barriers (of 106 meV per formula unit on average), the differences from the RPA are 5% for r²SCAN+rVV10, 7% for r²SCAN, 5% for PBEsol, 9% for LDA and 12% for HSE06.", "The free path is searched twice, the second time harder, and the lower sound one is kept. ", "Our DFT code warns that the Berry phases' mesh is coarse, but 2×2×4 k-points changed 15 polarisations by 0.3% at most.", "Another quasi-random arrangement of the dopants changed 48 uniform barriers by 11% on average, and 37 meV per formula unit at most."], "starting_state": {"r²SCAN+rVV10": {"a_b_c_A": [5.193, 5.027, 5.074], "volume_per_cation_site_A3": 33.11, "by_element": {"Li": {"coordination": 4.1, "bond_A": 2.036, "bader_charge_e": 0.91}, "Hf": {"coordination": 6.5, "bond_A": 2.12, "bader_charge_e": 2.72}, "O": {"coordination": 3.4, "bond_A": 2.118, "bader_charge_e": -1.37}}, "mean_anion_shifts_from_fluorite_A": {"tetragonal_along_a": 0.304, "polar_along_c": 0.212, "antipolar_along_c": 0.223}}, "gap_eV": {"r²SCAN+rVV10": 4.47, "HSE06": 5.67}}, "uniform_reversal": {"by the tetragonal structure": {"motion": "The threefold oxygens go back through their fluorite sites, and the same layers end polar.", "barrier_meV_per_formula_unit": {"r²SCAN+rVV10": 24.5, "r²SCAN": 22.3, "PBEsol": 21.6, "LDA": 22.6, "HSE06": 19.8}, "polarisation_uC_per_cm2": {"r²SCAN+rVV10": 40.1, "r²SCAN": 39.3, "PBEsol": 40.6, "LDA": 41.8}, "steepest_slope_as_a_field_there_and_back_MV_per_cm": {"r²SCAN+rVV10": [9.1, 11.8], "r²SCAN": [9.8, 10.9], "PBEsol": [9.0, 11.3], "LDA": [9.2, 12.8]}, "reversed_state's_energy_meV_per_formula_unit": {"r²SCAN+rVV10": 7.3, "r²SCAN": 6.4, "PBEsol": 5.8, "LDA": 7.5}, "r²SCAN+rVV10": {"tetragonal_minimum": "a distorted one, in which only 43% of the Hf and Zr that could have eight bonds keep them", "note": "A structure on the way lies below both polar states, so they're only metastable against it.", "anions'_mean_travel_against_the_cations_A": 0.446, "effective_charge_of_an_anion_over_that_travel_e": -1.95, "images": {"charge_switched_uC_per_cm2": [0.0, 4.1, 8.6, 13.0, 20.4, 26.9, 31.3, 39.0, 48.7, 58.0, 64.7, 73.7, 80.3], "energy_meV_per_formula_unit": [0.0, 4.8, 13.0, 16.7, 8.3, -6.6, -13.9, -5.3, 11.1, 20.6, 24.5, 15.1, 7.3], "largest_force_left_eV_per_A": 0.04}}, "top": {"r²SCAN+rVV10": {"a_b_c_A": [5.189, 5.051, 5.067], "volume_per_cation_site_A3": 33.2, "by_element": {"Li": {"coordination": 4.2, "bond_A": 2.055, "bader_charge_e": 0.91}, "Hf": {"coordination": 6.3, "bond_A": 2.117, "bader_charge_e": 2.73}, "O": {"coordination": 3.3, "bond_A": 2.116, "bader_charge_e": -1.37}}, "mean_anion_shifts_from_fluorite_A": {"tetragonal_along_a": 0.272, "polar_along_c": -0.143, "antipolar_along_c": -0.123}}, "gap_eV": {"r²SCAN+rVV10": 4.64, "HSE06": 5.8}}}, "with the layers changing roles": {"motion": "The spacer layers turn polar as the polar ones turn into spacers. Halfway is the Pbcn structure, or the tetragonal one where the antipolar shift vanishes.", "no_band_to_a_reversed_state": "In r²SCAN+rVV10 the reversed state relaxed to a structure nearer to the tetragonal phase. It ended 0.33 Å rms from the pure tetragonal phase, with 3 atoms over 0.7 Å from its sites, and 17% of the way to the antipolar phase."}, "across the cation planes": {"motion": "The threefold oxygens go on through a plane of cations, by the Pbcm structure. That moves charge the opposite way to the other two routes.", "barrier_meV_per_formula_unit": {"r²SCAN+rVV10": 175.9, "r²SCAN": 182.0, "PBEsol": 170.3, "LDA": 172.5, "HSE06": 194.7}, "polarisation_uC_per_cm2": {"r²SCAN+rVV10": 69.7, "r²SCAN": 69.7, "PBEsol": 69.3, "LDA": 70.4}, "steepest_slope_as_a_field_there_and_back_MV_per_cm": {"r²SCAN+rVV10": [21.9, 17.9], "r²SCAN": [24.0, 18.2], "PBEsol": [22.1, 17.9], "LDA": [21.4, 18.9]}, "reversed_state's_energy_meV_per_formula_unit": {"r²SCAN+rVV10": 24.5, "r²SCAN": 25.3, "PBEsol": 23.9, "LDA": 23.5}, "r²SCAN+rVV10": {"anions'_mean_travel_against_the_cations_A": 0.793, "effective_charge_of_an_anion_over_that_travel_e": -1.91, "images": {"charge_switched_uC_per_cm2": [0.0, 7.5, 17.8, 32.3, 50.4, 70.1, 90.8, 108.3, 121.5, 131.7, 139.4], "energy_meV_per_formula_unit": [0.0, 7.9, 42.1, 106.3, 157.5, 175.8, 153.6, 96.5, 52.3, 30.0, 24.5], "largest_force_left_eV_per_A": 0.04}}, "top": {"r²SCAN+rVV10": {"a_b_c_A": [5.227, 4.972, 5.042], "volume_per_cation_site_A3": 32.76, "by_element": {"Li": {"coordination": 4.7, "bond_A": 2.062, "bader_charge_e": 0.91}, "Hf": {"coordination": 6.1, "bond_A": 2.105, "bader_charge_e": 2.71}, "O": {"coordination": 3.1, "bond_A": 2.097, "bader_charge_e": -1.36}}, "mean_anion_shifts_from_fluorite_A": {"tetragonal_along_a": 0.314, "polar_along_c": 0.594, "antipolar_along_c": 0.593}}, "gap_eV": {"r²SCAN+rVV10": 3.91, "HSE06": 4.98}}}}, "easiest_uniform_route": {"r²SCAN+rVV10": "by the tetragonal structure", "r²SCAN": "by the tetragonal structure", "PBEsol": "by the tetragonal structure", "LDA": "by the tetragonal structure", "HSE06": "by the tetragonal structure"}, "lowest_free_path_found": {"search": "PET-MAD relaxed 8 paths, towards 2 reversed states. The one that was kept, by its r²SCAN+rVV10 top, began as the route by the tetragonal structure, taken as a moving front. It has 2 high summits in PET-MAD, of which r²SCAN+rVV10 refined 1.", "barrier_meV_per_formula_unit": {"r²SCAN+rVV10": 15.2, "r²SCAN": 14.0, "PBEsol": 13.4, "LDA": 13.6, "HSE06": 11.1}, "PET-MAD": {"deepest_well_on_the_way_under_both_polar_states_meV_per_formula_unit": 11}, "r²SCAN+rVV10": {"barrier_eV_per_cell": 0.49, "barrier_over_the_lowest_uniform_one": 0.62, "rows_of_oxygen_at_the_top": {"under a fifth of the way": 0, "on their way": 4, "over four fifths of the way": 4}}, "top": {"r²SCAN+rVV10": {"a_b_c_A": [5.189, 5.049, 5.067], "volume_per_cation_site_A3": 33.19, "by_element": {"Li": {"coordination": 4.3, "bond_A": 2.064, "bader_charge_e": 0.91}, "Hf": {"coordination": 6.4, "bond_A": 2.119, "bader_charge_e": 2.73}, "O": {"coordination": 3.3, "bond_A": 2.118, "bader_charge_e": -1.37}}, "mean_anion_shifts_from_fluorite_A": {"tetragonal_along_a": 0.271, "polar_along_c": -0.139, "antipolar_along_c": -0.139}}, "gap_eV": {"r²SCAN+rVV10": 4.7, "HSE06": 5.86}}}, "changes": {"from": "HfO2, stress-free", "the barrier to uniform reversal by the tetragonal structure, in meV per formula unit": {"r²SCAN+rVV10": -61.1, "r²SCAN": -62.3, "PBEsol": -58.2, "LDA": -56.3, "HSE06": -60.4, "methods_agree_on_the_sign": "yes"}, "the barrier to uniform reversal across the cation planes, in meV per formula unit": {"r²SCAN+rVV10": 8.2, "r²SCAN": 0.0, "PBEsol": -0.2, "LDA": 6.3, "HSE06": -5.4, "methods_agree_on_the_sign": "no"}, "the barrier on the lowest free path found, in meV per formula unit": {"r²SCAN+rVV10": -45.7, "r²SCAN": -51.4, "PBEsol": -46.6, "LDA": -46.1, "methods_agree_on_the_sign": "yes", "note": "The two paths lead to different reversed states, by different routes, which the methods can rank differently."}, "the polarisation that reverses by the tetragonal structure, in μC/cm²": {"r²SCAN+rVV10": -13.8, "r²SCAN": -12.9, "PBEsol": -13.8, "LDA": -15.1, "methods_agree_on_the_sign": "yes"}, "the polarisation that reverses across the cation planes, in μC/cm²": {"r²SCAN+rVV10": 1.5, "r²SCAN": 0.4, "PBEsol": 1.6, "LDA": 3.0, "methods_agree_on_the_sign": "yes"}}, "r²SCAN+rVV10_structure_at_the_top_by_the_tetragonal_structure": {"cell_A": [[10.378, 0.0, 0.0], [0.0, 10.103, 0.0], [0.0, 0.0, 10.134]], "fractional_positions": {"Li": "0.9691 0.0434 0.0381; 0.2536 0.5054 0.3066", "Hf": "0.9928 0.0104 0.5333; 0.0115 0.2411 0.2692; 0.0073 0.2465 0.7784; 0.9882 0.5161 0.0300; 0.9886 0.4914 0.5096; 0.9962 0.7425 0.2872; 0.0355 0.7264 0.7646; 0.2579 0.0105 0.2766; 0.2573 0.9974 0.7696; 0.2153 0.2167 0.0113; 0.2315 0.2544 0.5142; 0.2686 0.4959 0.7766; 0.2585 0.7350 0.0171; 0.2429 0.7427 0.5085; 0.4836 0.0081 0.0255; 0.4883 0.0035 0.5250; 0.5053 0.2408 0.2806; 0.5017 0.2541 0.7683; 0.5142 0.5152 0.0076; 0.4863 0.4974 0.5058; 0.5047 0.7360 0.2733; 0.5123 0.7442 0.7567; 0.7623 0.0084 0.2734; 0.7499 0.0249 0.7692; 0.7293 0.2455 0.0275; 0.7390 0.2503 0.5212; 0.7532 0.5052 0.2722; 0.7714 0.5189 0.7734; 0.7475 0.7581 0.0366; 0.7574 0.7632 0.5289", "O": "0.1252 0.1032 0.1500; 0.1087 0.1101 0.3950; 0.1437 0.1120 0.6428; 0.0994 0.1045 0.8931; 0.0911 0.3591 0.1066; 0.1457 0.3607 0.3738; 0.0757 0.3508 0.6153; 0.1735 0.3366 0.8520; 0.1157 0.6738 0.1330; 0.0985 0.6243 0.4075; 0.1582 0.6146 0.6499; 0.1291 0.5938 0.8973; 0.1605 0.8549 0.3492; 0.0960 0.8568 0.6162; 0.1634 0.8469 0.8715; 0.3749 0.1507 0.1480; 0.3587 0.1322 0.4060; 0.3942 0.1228 0.6577; 0.3491 0.1204 0.9007; 0.4014 0.3818 0.3676; 0.3370 0.3808 0.6246; 0.4092 0.3856 0.8897; 0.3945 0.6240 0.1313; 0.3633 0.6400 0.3934; 0.4041 0.6232 0.6418; 0.3758 0.6325 0.8852; 0.3185 0.9002 0.1124; 0.4140 0.8950 0.3655; 0.3463 0.8777 0.6223; 0.4281 0.8874 0.8700; 0.6286 0.1075 0.1478; 0.6104 0.1089 0.3989; 0.6377 0.1282 0.6458; 0.5963 0.1275 0.8971; 0.5643 0.3566 0.1223; 0.6583 0.3522 0.3675; 0.5809 0.3622 0.6187; 0.6623 0.3779 0.8736; 0.6420 0.6160 0.1394; 0.6054 0.6025 0.3838; 0.6568 0.6293 0.6401; 0.6259 0.6343 0.8878; 0.5796 0.8557 0.1200; 0.6649 0.8509 0.3716; 0.6039 0.8766 0.6325; 0.7040 0.8823 0.8911; 0.8671 0.1578 0.1526; 0.8619 0.1331 0.3992; 0.8888 0.1425 0.6437; 0.8484 0.1505 0.8891; 0.8214 0.4096 0.0975; 0.9043 0.3917 0.3549; 0.8256 0.4021 0.6118; 0.9281 0.4154 0.8576; 0.8834 0.6321 0.1616; 0.8515 0.6322 0.4035; 0.9075 0.6312 0.6471; 0.8817 0.6651 0.9036; 0.8603 0.8887 0.1365; 0.9058 0.8868 0.3958; 0.8553 0.8928 0.6532"}}, "run_times": ["tighter r²SCAN+rVV10 relaxations of the phases in our DFT code, 13 runs (93 atoms): 62 to 119 s each on 8 vCPUs (AMD EPYC 9755).", "one route's r²SCAN+rVV10 relaxations and elastic bands in our DFT code, with starts and steps from PET-MAD, 3 runs (93 atoms): 602 to 1,295 s each on 4 vCPUs (AMD EPYC).", "one route's r²SCAN+rVV10 relaxations and elastic bands in our DFT code, with starts and steps from PET-MAD (93 atoms): 295 s on 16 vCPUs (AMD EPYC).", "a search for paths with PET-MAD, and its r²SCAN+rVV10 saddles in our DFT code (93 atoms): 805 s on 8 vCPUs (AMD EPYC).", "a search for paths with PET-MAD, and its r²SCAN+rVV10 saddles in our DFT code (93 atoms): 1,493 s on 16 vCPUs (AMD EPYC 9755).", "r²SCAN+rVV10 single points in our DFT code, with a search for lower electronic states and Bader charges (93 atoms): 1,936 s on 8 vCPUs (AMD EPYC 9755).", "the phases, bands and saddle relaxed again in r²SCAN, in our DFT code, with steps from PET-MAD (93 atoms): 2,520 s on 8 vCPUs (AMD EPYC 9755).", "tighter r²SCAN relaxations of the phases in our DFT code (93 atoms): 280 s on 8 vCPUs (AMD EPYC 9755).", "r²SCAN single points in our DFT code, with a search for lower electronic states (93 atoms): 917 s on 8 vCPUs (AMD EPYC 9755).", "the phases, bands and saddle relaxed again in PBEsol, in our DFT code, with steps from PET-MAD (93 atoms): 1,108 s on 8 vCPUs (AMD EPYC 9755).", "tighter PBEsol relaxations of the phases in our DFT code (93 atoms): 204 s on 8 vCPUs (AMD EPYC 9755).", "PBEsol single points in our DFT code, with a search for lower electronic states (93 atoms): 161 s on 8 vCPUs (AMD EPYC 9755).", "the phases, bands and saddle relaxed again in LDA, in our DFT code, with steps from PET-MAD (93 atoms): 1,413 s on 8 vCPUs (AMD EPYC 9755).", "tighter LDA relaxations of the phases in our DFT code (93 atoms): 189 s on 8 vCPUs (AMD EPYC 9755).", "LDA single points in our DFT code, with a search for lower electronic states (93 atoms): 177 s on 8 vCPUs (AMD EPYC 9755).", "HSE06 single points in our DFT code, with a search for lower electronic states (93 atoms): 60 s on one H100.", "r²SCAN+rVV10 single points in our DFT code, with a search for lower electronic states and Berry phases (93 atoms): 958 s on 8 vCPUs (AMD EPYC).", "r²SCAN single points in our DFT code, with a search for lower electronic states and Berry phases (93 atoms): 1,849 s on 8 vCPUs (AMD EPYC 9755).", "PBEsol single points in our DFT code, with a search for lower electronic states and Berry phases (93 atoms): 425 s on 8 vCPUs (AMD EPYC 9755).", "LDA single points in our DFT code, with a search for lower electronic states and Berry phases (93 atoms): 402 s on 8 vCPUs (AMD EPYC 9755).", "r²SCAN+rVV10 single points in our DFT code, with a search for lower electronic states, 2 runs (93 atoms): 226 to 384 s each on 8 vCPUs (AMD EPYC 9755)."]}